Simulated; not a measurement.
{"formula": "Y2GeO4(CO3)", "space_group": "P-1", "property": "electric field gradients and quadrupole couplings", "method": {"name": "r²SCAN", "program": "dft", "known_error": "In our tests on 74 crystals, 83 quadrupole couplings of various elements lay typically 10% from the measured ones, and within 25% four times in five, though small ones can be far off."}, "notes": ["The gradients are for atoms at rest. Vzz is the tensor's principal value of largest size. A coupling is the size of eQVzz/h, for the isotope's tabulated quadrupole moment Q (Stone, IAEA, INDC(NDS)-0833, 2021). A site's number counts its element's sites in the structure's order.", "The remaining notes are on the crystal's structure and ground state.", "The gap in r²SCAN is typically 20 to 30% too narrow, by our tests."], "caution": "Some of these results are doubtful; see the notes after them.", "values": {"sites": {"Y1": {"Vzz_1e21_V_per_m2": 10.6, "asymmetry": 0.48}, "Y2": {"Vzz_1e21_V_per_m2": -6.25, "asymmetry": 0.91}, "Ge": {"Vzz_1e21_V_per_m2": 5.83, "asymmetry": 0.39, "isotope": "73Ge", "quadrupole_coupling_size_MHz": 27.6, "highest_NQR_line_MHz": 4.55}, "C": {"Vzz_1e21_V_per_m2": 3.08, "asymmetry": 0.12}, "O1": {"Vzz_1e21_V_per_m2": 8.14, "asymmetry": 0.13, "Vzz_axis": "towards a neighbouring Ge", "isotope": "17O", "quadrupole_coupling_size_MHz": 5.04, "highest_NQR_line_MHz": 1.51}, "O2": {"Vzz_1e21_V_per_m2": 12.0, "asymmetry": 0.88, "Vzz_axis": "towards a neighbouring C", "isotope": "17O", "quadrupole_coupling_size_MHz": 7.45, "highest_NQR_line_MHz": 2.01}, "O3": {"Vzz_1e21_V_per_m2": 6.52, "asymmetry": 0.09, "Vzz_axis": "towards a neighbouring Ge", "isotope": "17O", "quadrupole_coupling_size_MHz": 4.03, "highest_NQR_line_MHz": 1.21}, "O4": {"Vzz_1e21_V_per_m2": 13.1, "asymmetry": 0.94, "Vzz_axis": "towards a neighbouring C", "isotope": "17O", "quadrupole_coupling_size_MHz": 8.13, "highest_NQR_line_MHz": 2.17}, "O5": {"Vzz_1e21_V_per_m2": 9.41, "asymmetry": 0.43, "Vzz_axis": "towards a neighbouring Ge", "isotope": "17O", "quadrupole_coupling_size_MHz": 5.82, "highest_NQR_line_MHz": 1.69}, "O6": {"Vzz_1e21_V_per_m2": 8.73, "asymmetry": 0.27, "Vzz_axis": "towards a neighbouring Ge", "isotope": "17O", "quadrupole_coupling_size_MHz": 5.4, "highest_NQR_line_MHz": 1.6}, "O7": {"Vzz_1e21_V_per_m2": 12.4, "asymmetry": 0.98, "isotope": "17O", "quadrupole_coupling_size_MHz": 7.71, "highest_NQR_line_MHz": 2.04}}}, "structure": {"cell": {"a": 6.566, "b": 6.703, "c": 6.729, "alpha": 96.78, "beta": 116, "gamma": 92.9}, "sites": [["Y", "2i", 0.2474, 0.3273, 0.3186], ["Y", "2i", 0.2508, 0.0862, 0.8001], ["Ge", "2i", 0.2368, 0.8376, 0.2547], ["C", "2i", 0.3041, 0.5878, 0.7693], ["O", "2i", 0.039, 0.2477, 0.9514], ["O", "2i", 0.1578, 0.712, 0.7543], ["O", "2i", 0.163, 0.0242, 0.4166], ["O", "2i", 0.234, 0.402, 0.669], ["O", "2i", 0.3744, 0.6569, 0.4118], ["O", "2i", 0.3974, 0.9769, 0.1586], ["O", "2i", 0.4821, 0.354, 0.1228]], "relaxed_in": "r²SCAN", "starting_structure": "a guess, made by putting other elements into another crystal's structure, and relaxing or resizing it with learned potentials"}, "ground_state": {"method": "r²SCAN", "program": "dft", "energy_above_hull_meV_per_atom": 0, "magnetic_order": "none"}, "notes_on_the_results": {"notes": ["By Löwdin's projections, O2's p orbital along the axis of Vzz holds 1.43 electrons, and the two across it 1.72 each on average; O4's p orbital along the axis of Vzz holds 1.41 electrons, and the two across it 1.74 each on average; O7's p orbital along the axis of Vzz holds 1.42 electrons, and the two across it 1.72 each on average. These counts move charge from anions to cations, so they compare only between sites with like neighbours, and to about 0.03 electron. In our tests such counts followed large changes of a gradient, but not always those of about 10%.", "Where the asymmetry is near 1, Vzz's sign and axis say little."]}, "run_times": {"this_property": ["r²SCAN single point with electric field gradients (22 atoms, 180 k-points): 17 s on 16 vCPUs (AMD EPYC).", "r²SCAN single point (22 atoms, 180 k-points): 33 s on 16 vCPUs (AMD EPYC).", "Together these used 13 vCPU-minutes."]}}